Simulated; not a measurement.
{"formula": "Mg2V2O7", "space_group": "P2_1/c", "property": "band gap under pressure", "method": {"name": "r²SCAN, from cells of slightly less and more volume with the shape and atoms relaxed, at 0 K", "program": "dft", "known_error": "In our tests of r²SCAN on nine mostly stiff crystals without moments, the gap's dE/d ln V was on average 1.0 eV from the measured one and its dE/dP 7 meV per GPa, though a soft crystal's error per GPa can be many times that."}, "notes": ["The remaining notes are on the crystal's structure and ground state.", "In our tests on thirteen oxides of pentavalent V, the gap in r²SCAN was from 13% narrower than the measured one to 30% wider, and more often wider."], "structure": {"cell": {"a": 6.602, "b": 8.388, "c": 9.457, "beta": 100.71}, "sites": [["Mg", "4e", 0.1469, 0.1215, 0.4637], ["Mg", "4e", 0.3077, 0.1105, 0.1811], ["V", "4e", 0.1931, 0.02, 0.8143], ["V", "4e", 0.3595, 0.7419, 0.0308], ["O", "4e", 0.0288, 0.0781, 0.2472], ["O", "4e", 0.149, 0.6216, 0.9956], ["O", "4e", 0.1718, 0.1309, 0.9598], ["O", "4e", 0.2519, 0.1406, 0.6845], ["O", "4e", 0.3226, 0.6278, 0.652], ["O", "4e", 0.3917, 0.6297, 0.3767], ["O", "4e", 0.4295, 0.1307, 0.399]], "relaxed_in": "r²SCAN", "starting_structure": "a measured one from the Crystallography Open Database"}, "values": {"gap_slope_with_pressure_meV_per_GPa": 13.7, "gap_slope_with_log_volume_eV": -1.38, "least_direct_gap_slope_with_log_volume_eV": -1.37, "hydrostatic_bulk_modulus_GPa": 101}, "ground_state": {"method": "r²SCAN", "program": "dft", "energy_above_hull_meV_per_atom": 0, "band_gap_eV": 3.56, "magnetic_order": "none"}, "notes_on_the_results": {"notes": ["With 2% less and more volume (steps of 0.02 in ln V), and the shape and atoms relaxed, the pressure changes by +2.08 and −1.95 GPa, which is a bulk modulus of 101 GPa. Each 1% of volume changes a by 0.37%, b by 0.31% and c by 0.37%, and the angles too.", "The r²SCAN gap changes by +29 meV when squeezed and by −26 meV when stretched, so dE/d ln V is −1.38 eV and dE/dP is 13.7 meV per GPa.", "The least direct gap changes by +29 meV when squeezed and by −26 meV when stretched, so its dE/d ln V is −1.37 eV and its dE/dP is 13.6 meV per GPa."]}, "run_times": {"this_property": ["r²SCAN relaxation in a fixed cell, 7 runs (44 atoms, 72 k-points): from 25 s (2 steps) to 78 s (5 steps) on 16 vCPUs, summing to 6.0 min.", "r²SCAN single point with band energies, 3 runs (44 atoms, 24 k-points, bands at 50 k-points): 18 to 23 s each on 16 vCPUs (AMD EPYC), summing to 64 s.", "Together these used 1.9 vCPU-hours."]}}